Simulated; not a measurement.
{"formula": "Y2SeS2", "space_group": "Immm", "property": "Seebeck coefficient against doping and temperature", "of": {"carriers": "holes"}, "method": {"name": "Boltzmann equation at a constant relaxation time, on HSE06's bands with spin–orbit coupling, as our own script fitted them to its levels and r²SCAN's", "program": "The DFT code and BoltzTraP2 26.3.1", "known_error": "In our only tests with gaps over 1 eV in r²SCAN, on three oxides and TiCoSb, whose gaps reach 2.2 eV, it fell short of all 14 measured coefficients, typically by a third."}, "notes": ["BoltzTraP2 interpolated the bands from 298 k-points that symmetry leaves distinct, and misses further points near the edges by about 1 meV.", "Each mass is that of one parabolic band with as many holes and the same conductivity or Seebeck coefficient.", "The values without an axis are for grains of all orientations side by side.", "While one sign of carrier conducts, the coefficient depends on how the relaxation time changes with energy, and not on its length. The second set of values has scattering in proportion to the density of states, which in doped crystals missed measurements by more, nearly always falling short, and sometimes had the wrong sign.", "The highest power factor is sought among the dopings of 10¹⁷ to 10²¹ per cm³ that give the coefficient the carriers' own sign, and leave the Fermi level within 0.5 eV of the gap.", "Doping only moves the Fermi level in the static crystal's bands, which is crude at 10²¹ per cm³. Phonon drag and polarons are left out, and whether the crystal can be so doped or so heated isn't calculated.", "The remaining notes are on the crystal's structure and ground state.", "The gap in r²SCAN+rVV10 is typically 20 to 30% too narrow, by our tests."], "structure": {"cell": {"a": 4.02, "b": 5.37, "c": 12.638}, "sites": [["Y", "4i", 0, 0, 0.1608], ["Se", "2b", 0, 0.5, 0.5], ["S", "4j", 0.5, 0, 0.306]], "relaxed_in": "r²SCAN+rVV10", "starting_structure": "a calculated one, made by putting other elements into a structure from the Materials Project or the Crystallography Open Database and relaxing it with the learned potential PET-OMat"}, "values": {"net_doping_per_cm3": [1e+18, 1e+19, 1e+20, 1e+21], "seebeck_coefficient_microvolt_per_K": {"300 K": [553, 356, 173, 59], "600 K": [658, 460, 268, 114], "900 K": [727, 529, 334, 159]}, "seebeck_coefficient_with_scattering_by_density_of_states_microvolt_per_K": {"300 K": [487, 292, 117, 0], "600 K": [582, 384, 192, 29], "900 K": [645, 447, 251, 73]}, "seebeck_coefficient_by_axis_microvolt_per_K": {"a": {"300 K": [558, 361, 174, 56], "600 K": [656, 458, 265, 109], "900 K": [724, 526, 330, 156]}, "b": {"300 K": [561, 365, 179, 65], "600 K": [676, 478, 287, 144], "900 K": [760, 562, 368, 198]}, "c": {"300 K": [549, 352, 170, 59], "600 K": [655, 457, 265, 109], "900 K": [720, 522, 326, 148]}}, "conductivity_over_relaxation_time_1e18_per_ohm_m_s": {"300 K": [0.04, 0.39, 3.8, 27], "600 K": [0.032, 0.31, 3.0, 22], "900 K": [0.023, 0.23, 2.2, 18]}, "conductivity_over_relaxation_time_by_axis_1e18_per_ohm_m_s": {"a": {"300 K": [0.037, 0.37, 3.6, 25], "600 K": [0.029, 0.29, 2.8, 20], "900 K": [0.021, 0.21, 2.0, 16]}, "b": {"300 K": [0.015, 0.15, 1.5, 11], "600 K": [0.013, 0.13, 1.3, 10], "900 K": [0.01, 0.1, 1.0, 9.1]}, "c": {"300 K": [0.067, 0.67, 6.4, 45], "600 K": [0.052, 0.52, 5.0, 36], "900 K": [0.037, 0.37, 3.6, 28]}}, "fermi_level_below_the_valence_band_top_eV": {"300 K": [-0.1, -0.04, 0.04, 0.18], "600 K": [-0.27, -0.15, -0.02, 0.15], "900 K": [-0.47, -0.29, -0.11, 0.1]}, "conductivity_mass_in_electron_masses": {"300 K": [0.71, 0.71, 0.74, 1.0], "600 K": [0.89, 0.9, 0.93, 1.3], "900 K": [1.2, 1.2, 1.3, 1.6]}, "seebeck_mass_in_electron_masses": {"300 K": [1.6, 1.6, 1.6, 2.0], "600 K": [1.8, 1.8, 1.8, 2.1], "900 K": [2.0, 2.0, 2.1, 2.2]}, "highest_power_factor_over_relaxation_time_1e10_W_per_m_K2_s": {"300 K": 12, "600 K": 30, "900 K": 44}, "doping_at_that_power_factor_per_cm3": {"300 K": 2e+20, "600 K": 6e+20, "900 K": 9e+20}, "seebeck_coefficient_at_that_power_factor_microvolt_per_K": {"300 K": 141, "600 K": 146, "900 K": 167}, "gap_of_these_bands_eV": 2.67}, "ground_state": {"method": "r²SCAN+rVV10", "program": "dft", "energy_above_hull_meV_per_atom": 14, "magnetic_order": "none"}, "notes_on_the_results": {"notes": ["The bands are r²SCAN's, corrected by a fit to HSE06's own levels at 63 k-points. Near the edges the fit misses a point that is left out of it by about 2 meV, on average.", "The bands have a gap of 2.67 eV, against a gap of 2.18 eV in r²SCAN with spin–orbit coupling.", "Within 0.3 eV of their top, the valence bands have maxima at the zone-boundary point k = (0, 0.5, 0.5) (2 valleys), at Γ (one valley, 0.02 eV lower), at Γ (one valley, 0.14 eV lower) and at a point near k = (0.43, 0.37, 0.05) (4 valleys, 0.26 eV lower). Here k is in the reciprocal axes of the conventional cell. Valleys with a barrier of under 15 meV between them count as one."]}, "run_times": {"this_property": ["r²SCAN single point, 2 runs (5 atoms): 4 s (72 k-points) and 8 s (320 k-points) on 4 vCPUs (AMD EPYC).", "r²SCAN single point with band energies, 3 runs (5 atoms, 72 k-points): from 6 s (bands at 25 k-points) to 8 s (bands at 96 k-points) on 4 vCPUs (AMD EPYC), summing to 20 s.", "r²SCAN+SOC single point with band energies, 3 runs (5 atoms, 72 k-points): from 6 s (bands at 130 k-points) to 11 s (bands at 132 k-points) on 16 vCPUs (AMD EPYC), summing to 26 s.", "r²SCAN+SOC single point with band energies, 3 runs (5 atoms, 72 k-points): from 9 s (bands at 15 k-points) to 10 s (bands at 5 k-points) on 4 vCPUs (AMD EPYC), summing to 28 s.", "Gaussian-process model of a hybrid's correction to the bands, 3 runs: 1 s each on 4 vCPUs (Intel Xeon), summing to 3 s.", "HSE06+SOC single point with band energies, 2 runs (5 atoms, 48 k-points, light settings): 32 s (bands at 28 k-points) and 44 s (bands at 20 k-points) on 16 vCPUs (AMD EPYC).", "BoltzTraP2, band interpolation and Boltzmann transport (5 atoms, 7 bands, 298 irreducible k-points): 5 s on 4 vCPUs (AMD EPYC).", "BoltzTraP2, band interpolation and search for valleys (5 atoms, 7 bands, 298 irreducible k-points): 3 s on 4 vCPUs (AMD EPYC).", "Together these used 32 vCPU-minutes."]}}